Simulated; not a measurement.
{"formula": "Ti2Ni3Zn2", "space_group": "R-3m", "property": "magnetic ground state among collinear orders", "method": {"name": "r²SCAN", "program": "dft", "known_error": "On metals of V to Ni other than oxides and halides in our tests, it told rightly whether a magnet has a net moment or is an antiferromagnet in 82 of 96, made strong magnets' net moments 14% too large on average, and gave moments to 13 of 22 that have no magnetic order. Its competing phases and elements may have used any of our builds. Put on one zero, their energies agreed within 0.13 meV per atom in nine of ten, but about one magnetic run in fifty ended in another state."}, "notes": ["The moments are spins alone, and a site's is that within a sphere whose radius is about 0.4 of its atom's shortest bond.", "A label such as Ni1 counts that element's sites, in the structure's order.", "The polarisation is averaged over about 0.1 eV.", "Moments that are too large can reverse the polarisation's sign, as they do in iron.", "In our tests r²SCAN made most magnetic metals' net moments too large, a few by over half. A weak moment can be several times too large, and even a large one may not be real."], "caution": "Some of these results are doubtful; see the notes after them.", "structure": {"cell": {"a": 4.165, "c": 18.704}, "sites": [["Ti", "6c", 0, 0, 0.3898], ["Ni", "3a", 0, 0, 0], ["Ni", "6c", 0, 0, 0.2611], ["Zn", "6c", 0, 0, 0.1328]], "relaxed_in": "r²SCAN", "starting_structure": "a calculated one from the Alexandria database"}, "values": {"magnetic_order": "ferromagnetic", "kind_of_order_is_decided_in_this_method": true, "net_moment_μB_per_formula_unit": 0.67, "magnetisation_T": 0.083, "site_moments_μB": {"Ti": 0.12, "Ni1": 0.49}, "spin_polarisation_at_fermi_level_percent": 50, "list_of_orders": [{"order": "parallel spins", "energy_meV_per_magnetic_atom": 0}, {"order": "spins opposed in 1/3 of the Ni1–Ni1 pairs at 4.16 Å, 2/3 at 6.68 Å and 2/3 at 7.21 Å", "energy_meV_per_magnetic_atom": 7.1}, {"order": "spins opposed in none of the Ni1–Ni1 pairs at 4.16 Å, all at 6.68 Å and none at 7.21 Å (0.4 μB on Ni)", "energy_meV_per_magnetic_atom": 8.5}, {"order": "spins opposed in 2/3 of the Ni1–Ni1 pairs at 4.16 Å, 2/3 at 6.68 Å and 2/3 at 7.21 Å (0.4 μB on Ni)", "energy_meV_per_magnetic_atom": 8.7}]}, "ground_state": {"method": "r²SCAN", "program": "dft", "energy_above_hull_meV_per_atom": 46}, "notes_on_the_results": {"notes": ["By their coarse meshes of k-points, the list's energies can be several meV off.", "DFT often gives a metal weak moments that the real one lacks, so this one's may not be real.", "This is the lowest state found from eight collinear starts. The list's distances and energies, per magnetic atom, are from rougher runs with fewer k-points, on the structure relaxed from parallel spins. With the full k-points, and relaxed only where that promised a gain, the best other state (spins opposed in none of the pairs at 4.16 Å, all at 6.68 Å and none at 7.21 Å) lies 7.9 meV per magnetic atom higher. The list leaves out further states, from +12.1 up. The atoms that count as magnetic here are 1/3 of the Ni."]}}